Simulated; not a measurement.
{"formula": "Cu2ZnSnS4", "space_group": "I-4", "property": "the band gap in LAK, TASK, mTASK or HLE17, semilocal stand-ins for a hybrid", "method": {"name": "a meta-GGA made for gaps, starting from the crystal as relaxed in r²SCAN", "program": "VASP 6.6.1", "settings": {"functional": "TASK"}, "run_in": "TASK", "in_general": "Each meta-GGA is self-consistent on the ground state's structure and magnetic order, without spin–orbit coupling. In our tests against measured gaps, mean errors for s–p semiconductors and wide-gap insulators were: TASK +0.1 and −0.5 eV, mTASK +0.4 and +0.5, LAK −0.2 and −2.4, HLE17 −0.3 and −1.7, and r²SCAN −0.6 and −2.5. All were low for oxides with empty d shells, and TASK averaged −0.7 in oxides and fluorides. VASP gives the levels, and our own scripts find the band edges. Any check in GPAW calls Libxc through a wrapper of our own for LAK and HLE17, and makes some of its PAW files afresh."}, "structure": {"cell": {"a": 5.414, "c": 10.823}, "sites": [["Cu", "2a", 0, 0, 0], ["Cu", "2c", 0, 0.5, 0.25], ["Zn", "2b", 0, 0, 0.5], ["Sn", "2d", 0, 0.5, 0.75], ["S", "8g", 0.2422, 0.2642, 0.3791]], "relaxed_in": "r²SCAN", "starting_structure": "a measured one from the Crystallography Open Database"}, "values": {"band_gap_in_TASK_in_eV": 0.88, "excess_of_the_least_direct_gap_over_the_band_gap_in_TASK_in_eV": 0}, "notes_on_the_results": {"notes": ["Band gap in TASK, by VASP, on the structure that r²SCAN gave: 0.88 eV, direct, at Γ.", "Band gap in r²SCAN itself, by our DFT code in the ground state: 0.48 eV, direct, at Γ."]}, "run_times": {"this_calculation": ["VASP, TASK ground state and band-edge search (8 atoms, 128 k-points): 4.1 min on 16 vCPUs (AMD EPYC)."]}}